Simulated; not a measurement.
{"formula": "MgHf2", "space_group": "I4/mmm", "property": "optical response and colour of a metal", "method": {"name": "r²SCAN", "program": "dft", "known_error": "In our tests on 21 metals, its reflectance near 633 nm missed the measured one by 4 percentage points in the median, but by 19 to 28 in copper, TiN and AuAl₂, and in an earlier test by 38 in VN."}, "notes": ["The spectrum is that of independent particles, without local fields or spin–orbit coupling. The free electrons' damping isn't calculated, but taken as 0.1 eV. The transitions between bands are smeared by 0.1 eV, and their lifetimes, which would smooth peaks and dips, are left out.", "A reflectance is a flat surface's at normal incidence, and the colour is that of its mirror reflection in daylight. They and ε are means over polarisations. The film is free-standing and has that mean ε, and the sunlight is AM1.5G. The sphere is far smaller than the wavelength, and a value for a range is a mean over photon energy. The dip is the lowest clear local minimum from 390 to 750 nm, and its place is only rough.", "The lowest plasmon is taken as the first energy at which ε₁ rises through zero with an ε₂ under 2, or under 5 if that zero is sharp. The strongest peak of energy loss can lie far higher. Over 8 eV ε₁ often grazes zero, so the plasmon can be many eV wide, and another zero could have counted. Its energy hasn't been tested against measurement."], "caution": "The crystal's structure or ground state is in some doubt; see the notes after the results.", "values": {"unscreened_plasma_energy_of_free_electrons_eV": 3.0, "least_unscreened_plasma_energy_over_polarisations_eV": 2.51, "polarisation_of_plasmon_and_onset": "across c", "lowest_plasmon_eV": 15.54, "interband_onset_eV": null, "reflectance_percent": {"450 nm": 53, "550 nm": 57, "633 nm": 56, "650 nm": 56}, "permittivity_at_633_nm": {"ε1": 3.3, "ε2": 25}, "dip_in_reflectance": {"wavelength_nm": 430, "reflectance_percent": 52}, "interband_ε2": {"0.5 eV": 34, "0.75 eV": 39, "1 eV": 38, "1.25 eV": 32, "1.5 eV": 28, "2 eV": 26, "3 eV": 17, "5 eV": 5.0}, "colour_CIELAB": {"L*": 80, "a*": -1, "b*": 3, "C*": 3}, "sunlight_absorbed_by_an_opaque_piece_percent": 42, "daylight_through_a_10_nm_film_percent": 19, "width_of_hyperbolic_range_eV": 0.0, "absorption_of_a_small_sphere_in_water_um2_per_um3": {"400 to 700 nm": 13, "700 to 1350 nm": 4.3}, "mean_interband_ε2_from_800_to_2500_nm": 35}, "structure": {"cell": {"a": 3.059, "c": 14.535}, "sites": [["Mg", "2a", 0, 0, 0], ["Hf", "4e", 0, 0, 0.3231]], "relaxed_in": "r²SCAN", "starting_structure": "a calculated one, made by putting other elements into a structure from the Materials Project or the Crystallography Open Database and relaxing it with the learned potential PET-OMat"}, "ground_state": {"method": "r²SCAN", "program": "dft", "energy_above_hull_meV_per_atom": 18, "magnetic_order": "none"}, "notes_on_the_results": {"notes": ["The free electrons' plasma energy is 3.00 eV (3.2 across c and 2.5 along c). The plasmon is given for light polarised across c, where the crystal conducts best. That polarisation's ε₁ first rises through zero at 0.47 eV, but with an ε₂ of 40 that is too damped to count as a plasmon. The lowest zero that is sharp, or has little loss, is the plasmon at 15.54 eV.", "Up to 8 eV, the mean ε₂ of the transitions between bands has local peaks of 41 at 0.8 eV and 8.8 at 5.6 eV. For light polarised across c, the ε₂ of the transitions between bands is already over 1 at 0.3 eV, the lowest energy that is looked at, so no onset is given. A clear window, in which it stays under 1 just above the plasmon, is looked for only where the plasmon lies under 5 eV.", "At 633 nm, depending on the polarisation, it reflects 54% across c and 59% along c, a contrast of 4 points by the unrounded values.", "Between 0.5 and 5 eV, a small sphere of it in water absorbs with its most prominent peak at 4.76 eV, where its cross-section for each volume is 86 μm² per μm³ and ε is −3.1 + 5.2i for the polarisation that absorbs most. The sphere's plasmon needs ε₁ near −3.5 and a small ε₂.", "From 4.67 eV to 5.28 eV, ε₁ is negative for one polarisation and positive for another, and that is the widest of several such stretches. But to count as hyperbolic it has to be larger in size than ε₂ in both, and no such range is 0.05 eV wide. Within that stretch it comes nearest at 4.87 eV, where ε is −2.4 + 4.9i across c and 1.6 + 3.3i along c.", "The remaining notes are on the crystal's structure and ground state.", "Learned potentials relaxed some other structures of this formula and put them higher, and DFT didn't calculate them, so one may still be lower."]}, "run_times": {"this_property": ["r²SCAN single point with independent-particle optics (3 atoms, 800 k-points, 30 empty bands, k·p interpolation between the k-points): 5.8 min on 4 vCPUs (AMD EPYC 9R45)."]}}